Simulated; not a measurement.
{"series": "Selective deposition: a layer of each inhibitor on hydroxylated wurtzite ZnO(0001), with 5.6 bridging OH per nm²", "what_changes": "the inhibitor", "about": "These values are gathered from the members' own records, and the series may have further members that aren't given here. A pair of members is compared in the methods that have both. The methods disagree on it if two put it in opposite orders, each by more than any stated margin, and it's otherwise too close to tell if one is within that margin. Signs are counted likewise. A percentage is null where the mean size is within the margin. Agreement between methods doesn't show that they're right.", "quantities": [{"quantity": "the energy of adding the first molecule, in eV", "methods_and_checks": ["Plane-wave PAW DFT on slabs in the DFT code, with no zero-point terms. Learned potentials proposed the packings, r²SCAN+rVV10 relaxed them, and any other method is a single point on those. Each energy is that of its own equation, and the full layer is by our own criterion. A lower packing may exist. This method's transition states missed our check against measurements: r²SCAN+rVV10 put 18 of 19, mostly of small molecules on silicon and metals, lower against the gas than experiments do, and was off by 0.38 eV on average (76% of their mean size, or 3.7 decades in a rate at 250 °C), and rev-vdW-DF2 by 0.30 eV (59%). A second check judged r²SCAN+rVV10's mean errors by pass marks that we fixed beforehand. Its measurements are mostly of small molecules, and its desorptions mostly of weakly bound ones, near 200 K. The 55 free-energy barriers to desorption from metals were 22% off, mostly too high, which passes, but is no better than guessing one value for all (rev-vdW-DF2 was 30% off, mostly too low, and misses). Without Au and Ag r²SCAN+rVV10's error is 32%, which would miss. The 31 on bare oxides and graphite were 18% off, which passes (rev-vdW-DF2 was 29% off, and misses). The 20 prefactors of desorption were 1.5 decades off, mostly too high, which only just passes, but is no better than guessing one value for all. The 16 free-energy barriers to a first reaction on metals were 26% off, mostly too low, which misses (rev-vdW-DF2 was 26% off, mostly too low, and misses). The 14 free-energy barriers to a layer's decomposition on metals were 51% off, mostly too high, which misses, and is no better than guessing one value for all (rev-vdW-DF2 was 50% off, and misses). The worst was four times too high, in a perfect layer that left its fragments no free site, and 3 more layers gave no value. The 10 chances that a precursor reacts at a collision were 4.2 decades off, too high in 8, which misses, and is no better than guessing one value for all (rev-vdW-DF2 was 4.0 decades off, too high in 8, and misses). About half of those references are our estimates from the dose that saturates a face, whereas the calculation is for its best site. The 12 chances that H₂ or CH₄ reacts at a collision with a metal were 1.6 decades off, too high in 12, which passes (rev-vdW-DF2 was 1.0 decades off, too high in 10, and passes). The 43 full layers' densities were 27% off, which misses. On metals the outcome was right for 42 of 43 molecules that react on heating, and 18 of 27 that leave whole, which misses. Another 5 of its slowest cases hadn't ended. No rate was checked for a precursor of Mo, Ru or Hf, on a native oxide, or for any precursor on a layer. These are calculated steps on ideal slabs, and no forecast of whether or where a film grows, even where the methods agree. A rule that we built on such steps called 22 of 50 published cases of selective deposition rightly (44%), where always saying “no selectivity” gets 25."], "members": [{"member": "SiMe₃(NMe₂) [(dimethylamino)trimethylsilane]", "note": "SiMe₃(NMe₂) + H* → SiC₃H₉* + C₂H₇N, up to 2.8 per nm². Its own record lists a doubt.", "r²SCAN+rVV10": -1.04, "rev-vdW-DF2": -0.89, "optB88-vdW": -1.02, "HSE06-D3(BJ)": -1.12, "ωB97M-V": -1.05}]}, {"quantity": "the mean energy of adding a molecule, up to the full layer, in eV", "methods_and_checks": ["Plane-wave PAW DFT on slabs in the DFT code, with no zero-point terms. Learned potentials proposed the packings, r²SCAN+rVV10 relaxed them, and any other method is a single point on those. Each energy is that of its own equation, and the full layer is by our own criterion. A lower packing may exist. This method's transition states missed our check against measurements: r²SCAN+rVV10 put 18 of 19, mostly of small molecules on silicon and metals, lower against the gas than experiments do, and was off by 0.38 eV on average (76% of their mean size, or 3.7 decades in a rate at 250 °C), and rev-vdW-DF2 by 0.30 eV (59%). A second check judged r²SCAN+rVV10's mean errors by pass marks that we fixed beforehand. Its measurements are mostly of small molecules, and its desorptions mostly of weakly bound ones, near 200 K. The 55 free-energy barriers to desorption from metals were 22% off, mostly too high, which passes, but is no better than guessing one value for all (rev-vdW-DF2 was 30% off, mostly too low, and misses). Without Au and Ag r²SCAN+rVV10's error is 32%, which would miss. The 31 on bare oxides and graphite were 18% off, which passes (rev-vdW-DF2 was 29% off, and misses). The 20 prefactors of desorption were 1.5 decades off, mostly too high, which only just passes, but is no better than guessing one value for all. The 16 free-energy barriers to a first reaction on metals were 26% off, mostly too low, which misses (rev-vdW-DF2 was 26% off, mostly too low, and misses). The 14 free-energy barriers to a layer's decomposition on metals were 51% off, mostly too high, which misses, and is no better than guessing one value for all (rev-vdW-DF2 was 50% off, and misses). The worst was four times too high, in a perfect layer that left its fragments no free site, and 3 more layers gave no value. The 10 chances that a precursor reacts at a collision were 4.2 decades off, too high in 8, which misses, and is no better than guessing one value for all (rev-vdW-DF2 was 4.0 decades off, too high in 8, and misses). About half of those references are our estimates from the dose that saturates a face, whereas the calculation is for its best site. The 12 chances that H₂ or CH₄ reacts at a collision with a metal were 1.6 decades off, too high in 12, which passes (rev-vdW-DF2 was 1.0 decades off, too high in 10, and passes). The 43 full layers' densities were 27% off, which misses. On metals the outcome was right for 42 of 43 molecules that react on heating, and 18 of 27 that leave whole, which misses. Another 5 of its slowest cases hadn't ended. No rate was checked for a precursor of Mo, Ru or Hf, on a native oxide, or for any precursor on a layer. These are calculated steps on ideal slabs, and no forecast of whether or where a film grows, even where the methods agree. A rule that we built on such steps called 22 of 50 published cases of selective deposition rightly (44%), where always saying “no selectivity” gets 25."], "members": [{"member": "SiMe₃(NMe₂) [(dimethylamino)trimethylsilane]", "note": "SiMe₃(NMe₂) + H* → SiC₃H₉* + C₂H₇N, up to 2.8 per nm². Its own record lists a doubt.", "r²SCAN+rVV10": -1.13, "rev-vdW-DF2": -0.98, "optB88-vdW": -1.16, "HSE06-D3(BJ)": -1.22, "ωB97M-V": -1.16}]}]}